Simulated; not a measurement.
{"formula": "Ca5Pd2", "space_group": "C2/c", "property": "phonon-limited electrical resistivity", "method": {"name": "Harmonic phonons and their coupling to the electrons by linear response in r²SCAN, without spin–orbit coupling, and then the Boltzmann equation, whose result our own script scales to the converged plasma energy", "program": "dft", "known_error": "In our tests it gave 0.35 to 1.6 times the measured resistivities of 37 compounds, and typically 0.85 times."}, "notes": ["The mesh of phonons stands for a supercell 13 Å wide. The electrons' smearing of 0.4 eV, with which the phonons were calculated, can hide a weak charge-density wave. For the sums over the Fermi surface, the phonons and their coupling were interpolated onto a much denser mesh.", "The resistivity that is given without an axis is the inverse of the conductivity's mean over directions, the mean free path is a mean too, and the plasma energy a root mean square.", "The wire is a square one along the best of three directions at right angles, whose walls scatter every electron diffusely. Wires in other directions may differ: in our two tests on cubic metals, they gave up to 7% more in NiAl, and about twice as much in ReO₃.", "The mean free path isn't scaled to the converged plasma energy, and its convergence with the mesh for the Fermi surface wasn't checked. With an eighth of the points on the mesh for the Fermi surface, the resistivity comes out within 1%, and the wire's differs by under 1%. The full mesh's density of states is within 3% of the converged one. The phonons' own mesh wasn't refined. At q = (0.5, 0.5, 0), q = (0.5, 0.5, −0.5), q = (1, 0, 0) and q = (1, 0, −0.5) in the reciprocal axes of the cell that is given, where a distortion would double the primitive cell, the phonons are merely interpolated, so an instability there could be missed.", "In our tests on 20 superconductors, λ in r²SCAN was typically 1.5 times the value inferred from experiment."], "caution": "Some of these results are doubtful; see the notes after them.", "structure": {"cell": {"a": 16.54, "b": 6.696, "c": 7.668, "beta": 97.27}, "sites": [["Ca", "4e", 0, 0.0743, 0.25], ["Ca", "8f", 0.091, 0.3943, 0.9169], ["Ca", "8f", 0.2163, 0.079, 0.3201], ["Pd", "8f", 0.1109, 0.2099, 0.5818]], "relaxed_in": "r²SCAN", "starting_structure": "a calculated one from the Materials Project"}, "values": {"resistivity_300K_microohm_cm": 27, "principal_resistivity_300K_microohm_cm": [21, 27, 35], "directions_of_principal_resistivity": ["at 23° to c", "along b", "at 16° to a"], "resistivity_rise_300K_percent_per_K": 0.35, "resistivity_77K_microohm_cm": 5.4, "resistivity_of_8nm_wire_along_best_of_three_axes_300K_microohm_cm": 49, "current_weighted_mean_free_path_300K_nm": 11, "drude_lifetime_300K_fs": 24, "electronic_thermal_conductivity_by_wiedemann_franz_300K_W_per_m_K": 27, "plasma_energy_eV": 2.8, "principal_plasma_energy_eV": [2.4, 2.8, 3.1], "directions_of_principal_plasma_energy": ["at 16° to a", "along b", "at 23° to c"], "root_mean_square_fermi_speed_1e6_m_per_s": 0.38, "states_of_both_spins_at_fermi_level_per_eV_per_atom": 0.63, "electron_phonon_coupling_lambda": 0.2, "transport_electron_phonon_coupling": 0.19, "phonon_energy_below_which_half_of_the_transport_coupling_lies_meV": 9.3, "phonon_energy_below_which_half_of_the_resistivity_at_77K_lies_meV": 7.9}, "ground_state": {"method": "r²SCAN", "program": "dft", "energy_above_hull_meV_per_atom": 0, "magnetic_order": "none"}, "notes_on_the_results": {"notes": ["The density of states is averaged over much less than 0.1 eV, and a mean over that range differs from it.", "In μΩ cm, the resistivity is 1207 times the transport coupling, λ_tr, over the square of the plasma energy in eV, times 0.98 for how fully 300 K excites the phonons, and times 0.92 for the rest: the current favours the states that scatter least, and the bands change within kT of the Fermi level. The rise with temperature and the value at 77 K are by Ziman's formula, which at 77 K lay 10 to 80% above the full Boltzmann equation in our tests."]}, "run_times": {"this_property": ["r²SCAN single point (14 atoms, 30 k-points): 20 s on 4 vCPUs (Intel Xeon).", "r²SCAN single point (14 atoms, 240 k-points): 16 s on 16 vCPUs (AMD EPYC).", "r²SCAN relaxation (14 atoms, 100 k-points, 2 steps): 10 s on 16 vCPUs (AMD EPYC).", "r²SCAN DFPT electron–phonon coupling with its ground state, Boltzmann resistivity and Eliashberg equations (14 atoms, 162 k-points, 6-point q-mesh, 3,072-point fine k- and q-mesh): 52 min on 60 vCPUs (Intel Xeon).", "Together these used 52 vCPU-hours."]}}